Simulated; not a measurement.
{"formula": "Ba8Sn4S15", "space_group": "Pca2_1", "property": "relaxed structure and ground state", "method": {"name": "r²SCAN", "program": "dft", "in_general": "The crystal is relaxed with density functional theory in a plane-wave PAW code, using r²SCAN, a meta-GGA functional, with spin. DFT starts from a learned potential's guess (PET-MAD or PET-OMat) where that lies near the starting structure, and from the starting structure too where the guess goes far. A few collinear magnetic orders are tried wherever a moment survives, and the relaxation keeps the starting symmetry unless such an order lowers it. All this is at 0 K, for perfectly ordered crystals, without zero-point energy, spin–orbit coupling, a Hubbard U or long-range dispersion forces."}, "structure": {"cell": {"a": 28.921, "b": 8.612, "c": 25.574}, "sites": [["Ba", "4a", 0.0139, 0.1562, 0], ["Ba", "4a", 0.0186, 0.5535, 0.142], ["Ba", "4a", 0.0202, 0.0621, 0.3129], ["Ba", "4a", 0.0241, 0.3528, 0.4628], ["Ba", "4a", 0.1065, 0.743, 0.3761], ["Ba", "4a", 0.1177, 0.7888, 0.7216], ["Ba", "4a", 0.1242, 0.422, 0.9081], ["Ba", "4a", 0.1284, 0.2858, 0.7219], ["Ba", "4a", 0.1307, 0.9098, 0.1942], ["Ba", "4a", 0.1309, 0.946, 0.5408], ["Ba", "4a", 0.1369, 0.3947, 0.255], ["Ba", "4a", 0.1381, 0.7535, 0.037], ["Ba", "4a", 0.2236, 0.5644, 0.4559], ["Ba", "4a", 0.2255, 0.0843, 0.9904], ["Ba", "4a", 0.2417, 0.4488, 0.1246], ["Ba", "4a", 0.2465, 0.95, 0.3224], ["Sn", "4a", 0.0038, 0.0603, 0.1532], ["Sn", "4a", 0.0065, 0.5652, 0.3055], ["Sn", "4a", 0.1183, 0.33, 0.0723], ["Sn", "4a", 0.1225, 0.9095, 0.8899], ["Sn", "4a", 0.1267, 0.4281, 0.5624], ["Sn", "4a", 0.1422, 0.1615, 0.4031], ["Sn", "4a", 0.2376, 0.4325, 0.8106], ["Sn", "4a", 0.2439, 0.9208, 0.6378], ["S", "4a", 0.0195, 0.2697, 0.8749], ["S", "4a", 0.0426, 0.0573, 0.7192], ["S", "4a", 0.0424, 0.7662, 0.6027], ["S", "4a", 0.0452, 0.5249, 0.7408], ["S", "4a", 0.0493, 0.8952, 0.0973], ["S", "4a", 0.0575, 0.743, 0.8799], ["S", "4a", 0.0588, 0.4936, 0.017], ["S", "4a", 0.0601, 0.2066, 0.2016], ["S", "4a", 0.061, 0.3932, 0.3475], ["S", "4a", 0.0635, 0.2586, 0.5771], ["S", "4a", 0.0644, 0.0257, 0.4373], ["S", "4a", 0.0647, 0.71, 0.258], ["S", "4a", 0.1071, 0.6029, 0.491], ["S", "4a", 0.1145, 0.0778, 0.9653], ["S", "4a", 0.1332, 0.5495, 0.1401], ["S", "4a", 0.1363, 0.0471, 0.3101], ["S", "4a", 0.1449, 0.0364, 0.8113], ["S", "4a", 0.1541, 0.548, 0.6404], ["S", "4a", 0.1636, 0.5465, 0.7992], ["S", "4a", 0.1694, 0.0316, 0.6504], ["S", "4a", 0.184, 0.4255, 0.0153], ["S", "4a", 0.1884, 0.7681, 0.9231], ["S", "4a", 0.1887, 0.9269, 0.4329], ["S", "4a", 0.1922, 0.2854, 0.5304], ["S", "4a", 0.1932, 0.0922, 0.1138], ["S", "4a", 0.1992, 0.6047, 0.3319], ["S", "4a", 0.2325, 0.2797, 0.8889], ["S", "4a", 0.234, 0.7646, 0.2102], ["S", "4a", 0.2431, 0.7741, 0.5569], ["S", "4a", 0.2432, 0.2685, 0.2387]], "relaxed_in": "r²SCAN", "starting_structure": "a measured one from the Crystallography Open Database", "before_relaxation": {"space_group": "Pca2_1", "cell": {"a": 28.715, "b": 8.508, "c": 25.367}, "sites": [["Ba", "4a", 0.0126, 0.155, 0], ["Ba", "4a", 0.0182, 0.5545, 0.1428], ["Ba", "4a", 0.0201, 0.0617, 0.3128], ["Ba", "4a", 0.0239, 0.3533, 0.4631], ["Ba", "4a", 0.1069, 0.7438, 0.3759], ["Ba", "4a", 0.1172, 0.7947, 0.7213], ["Ba", "4a", 0.1237, 0.4208, 0.9069], ["Ba", "4a", 0.1281, 0.292, 0.7212], ["Ba", "4a", 0.1313, 0.9082, 0.1941], ["Ba", "4a", 0.1314, 0.9448, 0.5412], ["Ba", "4a", 0.1374, 0.394, 0.2546], ["Ba", "4a", 0.1377, 0.7536, 0.0368], ["Ba", "4a", 0.2237, 0.5648, 0.4554], ["Ba", "4a", 0.225, 0.084, 0.9904], ["Ba", "4a", 0.242, 0.4481, 0.1246], ["Ba", "4a", 0.248, 0.9487, 0.3218], ["Sn", "4a", 0.0038, 0.0591, 0.1528], ["Sn", "4a", 0.0069, 0.5638, 0.306], ["Sn", "4a", 0.1179, 0.3267, 0.0725], ["Sn", "4a", 0.122, 0.9118, 0.8902], ["Sn", "4a", 0.1266, 0.4293, 0.5622], ["Sn", "4a", 0.1437, 0.1656, 0.403], ["Sn", "4a", 0.2374, 0.4333, 0.8101], ["Sn", "4a", 0.2435, 0.9207, 0.6379], ["S", "4a", 0.019, 0.2703, 0.8754], ["S", "4a", 0.0418, 0.0651, 0.7185], ["S", "4a", 0.0433, 0.7652, 0.6038], ["S", "4a", 0.0449, 0.5318, 0.7425], ["S", "4a", 0.049, 0.8962, 0.0959], ["S", "4a", 0.0572, 0.7427, 0.8804], ["S", "4a", 0.0585, 0.493, 0.0175], ["S", "4a", 0.0601, 0.207, 0.201], ["S", "4a", 0.0618, 0.3917, 0.348], ["S", "4a", 0.0639, 0.257, 0.5784], ["S", "4a", 0.0655, 0.0273, 0.4373], ["S", "4a", 0.0646, 0.71, 0.2578], ["S", "4a", 0.1063, 0.6027, 0.4906], ["S", "4a", 0.114, 0.0793, 0.9661], ["S", "4a", 0.1334, 0.5503, 0.1401], ["S", "4a", 0.1372, 0.0476, 0.3097], ["S", "4a", 0.143, 0.0451, 0.8121], ["S", "4a", 0.154, 0.5554, 0.6393], ["S", "4a", 0.1642, 0.5537, 0.7987], ["S", "4a", 0.1698, 0.037, 0.6505], ["S", "4a", 0.1839, 0.4257, 0.015], ["S", "4a", 0.1883, 0.7699, 0.9224], ["S", "4a", 0.1893, 0.9266, 0.4327], ["S", "4a", 0.1919, 0.2851, 0.5299], ["S", "4a", 0.1932, 0.0919, 0.1142], ["S", "4a", 0.199, 0.6047, 0.3312], ["S", "4a", 0.2326, 0.2789, 0.8884], ["S", "4a", 0.235, 0.7611, 0.2101], ["S", "4a", 0.2425, 0.7746, 0.5566], ["S", "4a", 0.2443, 0.267, 0.2382]]}}, "values": {"volume_Å3_per_atom": 29.49, "density_g_per_cm3": 4.28, "formation_energy_eV_per_atom": -1.723, "cohesive_energy_eV_per_atom": 4.45, "band_gap_eV": 2.4, "least_direct_gap_eV": 2.42, "magnetic_order": "none"}, "measured": ["The calculation began from the structure of COD 4001863 (Luo et al., Chemistry of Materials, 2014, doi:10.1021/cm403369m)."], "notes_on_the_results": {"notes": ["Relaxed Ba₈Sn₄S₁₅: space group Pca2_1, 216 atoms in the primitive cell, 29.49 Å³ per atom, 4.28 g/cm³", "Neighbours: Ba1 has 7 S (6 at 3.12 to 3.51 and 1 at 4.08 Å) and 2 Sn at 3.84 and 4.01 Å [1 more S at 4.65 Å]. Ba2 and Ba7 have 8 S at 3.19 to 3.56 Å [more S from 4.18 Å]. Ba3, Ba10 and Ba16 have 8 S at 3.11 to 3.59 Å. Ba4 has 6 S at 3.07 to 3.31 Å [distorted BaS₆ trigonal prism]. Ba5 and Ba13 have 8 S at 3.14 to 3.65 Å. Ba6 and Ba8 have 7 S (6 at 3.09 to 3.23 and 1 at 3.74 to 3.75 Å) [more S from 4.16 Å]. Ba9 and Ba11 have 7 S at 3.04 to 3.43 Å. Ba12 has 8 S at 3.17 to 3.86 Å and 1 Sn at 3.80 Å. Ba14 has 8 S at 3.10 to 3.40 Å. Ba15 has 8 S at 3.16 to 3.50 Å. Sn1, Sn2, Sn4, Sn5, Sn7 and Sn8 have 4 S at 2.36 to 2.43 Å [SnS₄, with angles of 95 to 122°]. Sn3 has 4 S (3 at 2.53 to 2.63 and 1 at 3.16 Å) [SnS₃ trigonal pyramid; 1 more S at 3.50 Å]. Sn6 has 3 S (1 at 2.55, 1 at 2.58 and 1 at 2.68 Å) [SnS₃ trigonal pyramid]. S1, S3, S5, S8, S9, S14, S24, S27 and S30 have 1 Sn at 2.38 to 2.42 Å and 4 Ba at 3.07 to 3.75 Å. S2, S4, S6, S10, S17, S18, S19, S20 and S28 have 1 Sn at 2.36 to 2.38 Å and 3 Ba at 3.09 to 3.50 Å. S7, S11, S12, S15, S16, S21, S22, S23 and S29 have 1 Sn at 2.42 to 2.68 Å and 5 Ba at 3.04 to 3.59 Å. S13 has 1 Sn at 2.43 Å and 5 Ba (4 at 3.18 to 3.50 and 1 at 4.08 Å). S25 has 2 Sn at 2.42 and 3.16 Å and 4 Ba (3 at 3.16 to 3.39 and 1 at 3.86 Å). S26 has 1 Sn at 2.42 Å and 4 Ba at 3.14 to 3.28 Å. The shortest Ba–Sn distance is 3.74 Å and Ba–Ba 3.99 Å.", "Formation energy: −1.723 eV per atom, from bcc Ba (space group Im-3m), grey Sn (space group Fd-3m) and orthorhombic S₈ (space group Fddd).", "Magnetism: no moments survive from a start with parallel spins.", "Band gap (r²SCAN): 2.40 eV, indirect, from the zone-boundary point k = (0, 0.5, 0) to Γ. The least direct gap is 2.42 eV, at Γ. Here k is in the reciprocal axes of the conventional cell.", "Spin–orbit coupling: no result, so neither the bands nor the formation energy is corrected for it. The run didn't finish."], "on_the_method": {"caveats": ["Spin–orbit coupling: no result, so neither the bands nor the formation energy is corrected for it."]}}, "run_times": {"this_calculation": ["The learned potential PET-MAD, first guess at the structure, which DFT may not use (216 atoms): 28 s on 4 vCPUs (Intel Xeon).", "r²SCAN single point, 3 runs (216 atoms): from 5.3 min (3 k-points) to 15 min (3 k-points, spin-polarised) on 16 vCPUs (Intel Xeon), summing to 34 min.", "r²SCAN relaxation (216 atoms, 3 k-points, 8 steps): 21 min on 16 vCPUs (Intel Xeon).", "r²SCAN single point with band energies, 2 runs (216 atoms, 3 k-points): 31 min (bands at 17 k-points) and 49 min (bands at 19 k-points) on 16 vCPUs (Intel Xeon).", "r²SCAN+SOC single point with band energies, out of memory (216 atoms, 3 k-points, bands at 12 k-points): 3 s on 32 vCPUs (Intel Xeon).", "Together these used 36 vCPU-hours."]}}